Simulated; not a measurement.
{"formula": "CdGa2Br2Cl2", "space_group": "C2/m", "property": "band gap", "method": {"name": "HSE06, without phonons or spin–orbit coupling, but for the values that name the coupling", "program": "dft", "known_error": "In our tests on 31 oxides and halides of Zn, Cd, Ga, In, Ge, Sn or Sb, HSE06's gap was nearly always narrower than the measured one, by 0.55 eV on average."}, "notes": ["HSE06's band edges were sought on its k-mesh, at points where the ground state's bands lie at or near their edges, and where its own levels pointed to a narrower gap. So a place that symmetry doesn't fix is usually taken from those bands, and is only rough.", "Coordinates of k are in the reciprocal axes of the conventional cell."], "structure": {"cell": {"a": 14.002, "b": 3.966, "c": 8.045, "beta": 119.95}, "sites": [["Cd", "2a", 0, 0, 0], ["Ga", "4i", 0.1344, 0, 0.5571], ["Br", "4i", 0.4514, 0, 0.1849], ["Cl", "4i", 0.2069, 0, 0.2904]], "relaxed_in": "r²SCAN+rVV10", "starting_structure": "a calculated one from the Alexandria database"}, "values": {"band_gap_eV": 3.29, "gap_type": "indirect", "valence_top_at": "near k = (0.67, 0, 0)", "conduction_bottom_at": "near k = (0, 0.33, 0)", "least_direct_gap_eV": 3.35, "least_direct_gap_at": "near k = (0, 0.33, 0)", "band_gap_with_spin_orbit_eV": 3.29}, "ground_state": {"method": "r²SCAN+rVV10", "program": "dft", "energy_above_hull_meV_per_atom": 115, "band_gap_eV": 2.79, "magnetic_order": "none"}, "notes_on_the_results": {"notes": ["Spin–orbit coupling doesn't change the gap in r²SCAN on this structure, and so is taken not to change HSE06's."]}, "run_times": {"this_property": ["HSE06 single point with band energies (7 atoms, 54 k-points, bands at 10 k-points): 18 s on 16 vCPUs (Intel Xeon).", "r²SCAN single point, 2 runs (7 atoms): 9 s (48 k-points) and 14 s (200 k-points) on 4 vCPUs (Intel Xeon).", "r²SCAN single point with band energies, 2 runs (7 atoms, 48 k-points): 12 s (bands at 54 k-points) and 25 s (bands at 107 k-points) on 4 vCPUs (Intel Xeon).", "r²SCAN+SOC single point with band energies (7 atoms, 48 k-points, with a search for the band edges over many further k-points): 12 s on 16 vCPUs (Intel Xeon).", "Together these used 12 vCPU-minutes.", "Of these, the runs added for a study of the band edges with spin–orbit coupling (methods run: r²SCAN, r²SCAN+SOC) used 7.2 vCPU-minutes.", "A calculation may also rest on runs that weren't added for it."]}}